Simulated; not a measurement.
{"material": "amorphous SiO₂/largely crystalline HfO₂ with an oxide layer of 50% La and 50% Mo", "family": "dipole layers between amorphous silica and largely crystalline hafnia", "design": {"dopant": "La", "codopant": "Mo", "share": 50}, "added_cations_1e14_per_cm2": {"La": 3.63, "Mo": 3.63}, "method": "Learned potentials made this structure. NEP89 quenched the two films, and PET-MAD relaxed them, and then, with every mass set to 25 u, melted the middle of the stack at 5000 K, held it at 3200 K for 4.5 ps, cooled it to 1400 K in 9 ps and then to 100 K, and relaxed it. r²SCAN at 500 eV (PAW, Γ point, dipole correction) then relaxed it for up to 12 steps, towards 0.12 eV/Å. Atoms tagged 0 stayed where the potentials put them, and those tagged 2 moved as one body. The undoped stacks' and crystalline oxides' values were calculated beforehand in the DFT code, with the same PAW files. A threshold shift is the vacuum step of a blank, which is the same stack with a layer of HfO₂, less this stack's.", "check_against_measurements": "This method missed its check: for six elements, differences between mean shifts were 0.32 V off, where 0.25 was allowed and predicting no change gives 0.44. That supports a large change's direction, and not its size. The other quantities are unchecked. No measured shift was compared for Mo.", "limits": "There is no silicon channel, gate metal or fixed charge, and the layer was put at the interface by hand. The potentials have no explicit long-range electrostatics. PET-MAD's energies favour large dipoles more than r²SCAN's do, so it probably exaggerates differences between layers. The slab's free faces can set its gap. The melt's height is fixed by an assumed volume for each oxide, which the added thickness mostly repeats.", "note": "This is one small glass. Its step scatters from glass to glass by 0.6 to 1.2 V, depending on the layer, so only the mean of many is a prediction. A state's shares are as the DFT code divides it among the atoms, and another division would give other shares.", "zero_of_the_shifts": "The blank only adds HfO₂ to HfO₂, which should shift nothing, yet its vacuum step lies 0.26 ± 0.05 V from that of the stack with no layer, for an unknown cause. So the zero of these shifts is unsure by about that much, and those from the blank were mostly more negative than the measured ones.", "threshold_shift_of_all_cells_V": {"mean": -0.446, "standard_error": 0.066, "cells": 127, "mean_from_the_stack_with_no_layer": -0.179}, "r2SCAN": {"vacuum_step_hafnia_less_silica_eV": -0.619, "slab_gap_eV": 2.789, "highest_filled_state_shares": {"O": 0.95, "Si": 0.0, "Hf": 0.02, "La": 0.01, "Mo": 0.01}, "lowest_empty_state_shares": {"O": 0.39, "Si": 0.01, "Hf": 0.03, "La": 0.0, "Mo": 0.57}, "threshold_shift_V": -1.308, "largest_force_left_eV_per_angstrom": 0.116, "dopants": {"La": {"effective_coordination_number": 5.03, "oxygen_bond_angstrom": 2.371, "share_of_its_oxygens_on_Si": 0.29, "share_of_its_oxygens_on_Hf": 0.33}, "Mo": {"effective_coordination_number": 4.01, "oxygen_bond_angstrom": 1.781, "share_of_its_oxygens_on_Si": 0.06, "share_of_its_oxygens_on_Hf": 0.41}}, "Si_O_Si_bridges": 45, "oxygens_on_one_Si": 6, "O_O_bonds": 0}, "structure_from_the_learned_potentials": {"cell_angstrom": [10.5, 10.5, 30.0], "elements": "O O O O Si O O Si Si Si O O Si O O O O Si Si O O O O O Si Si O Si O O O O O Si Si Si O Si Si Si Si O O O O O O Si O O O O O O O O O O Si Si Si O O Si O O Si O O O Si O O O O O Hf O O Hf O O O O Hf O O O O O O O Hf O Hf O Hf O O Hf O O Hf Hf Hf Hf O Hf Hf O O Hf O O Hf O O O O O O Hf Hf O Hf O O O O O Hf Hf Hf O O Hf O Hf O O Hf O O O O O La Mo O Mo Mo La O Mo O O O O O O O O O O La O O O La O", "tags": "10110100000110001001000101100101011111111000110110010101111011101001000121111222212212211111221112221112111221121212212121112112121222221221122211111111111111111111111111", "positions_angstrom": [[2.62, 6.867, 10.016], [8.428, 9.501, 7.289], [1.23, 2.454, 9.487], [1.085, 5.65, 13.094], [6.46, 1.243, 5.812], [7.216, 6.564, 11.474], [7.334, 5.438, 5.53], [0.918, 10.482, 6.327], [5.293, 10.36, 8.057], [8.407, 6.592, 5.988], [3.147, 2.494, 5.896], [9.108, 4.896, 12.252], [6.59, 7.87, 10.731], [2.041, 4.934, 5.866], [6.105, 4.55, 7.779], [6.341, 0.931, 7.405], [5.203, 10.385, 9.653], [0.314, 2.493, 8.139], [7.405, 8.448, 7.984], [1.504, 9.034, 12.478], [0.814, 1.424, 7.049], [8.409, 8.034, 5.157], [5.873, 8.886, 7.596], [4.563, 5.068, 10.091], [0.693, 5.272, 6.734], [5.253, 10.348, 11.263], [5.576, 1.384, 11.772], [3.574, 0.929, 5.941], [9.287, 2.164, 8.532], [5.336, 2.736, 9.52], [3.861, 0.274, 7.416], [1.802, 9.997, 9.963], [2.281, 0.068, 5.429], [0.547, 9.414, 9.109], [5.804, 4.682, 14.777], [0.198, 4.998, 11.969], [6.774, 5.156, 13.541], [1.118, 6.594, 9.512], [9.018, 1.175, 9.787], [7.513, 5.072, 12.117], [2.205, 10.076, 11.544], [7.872, 6.982, 7.48], [10.147, 10.115, 5.378], [5.003, 0.852, 5.143], [6.3, 9.155, 11.757], [0.225, 7.93, 9.614], [0.218, 3.897, 7.398], [6.366, 2.366, 10.71], [1.893, 1.212, 11.821], [9.927, 5.966, 5.962], [1.153, 6.205, 7.961], [5.171, 7.526, 10.058], [7.592, 0.254, 5.152], [9.24, 7.682, 17.464], [3.555, 4.084, 7.906], [7.475, 1.319, 10.151], [4.026, 6.629, 12.262], [6.962, 3.741, 11.331], [0.827, 2.159, 11.028], [6.264, 4.364, 6.148], [4.053, 6.508, 10.682], [9.71, 10.268, 9.448], [0.381, 5.495, 10.435], [4.898, 4.13, 8.82], [9.807, 1.666, 11.123], [6.743, 2.852, 5.698], [3.355, 4.049, 6.281], [0.908, 3.484, 11.944], [0.94, 9.397, 7.531], [4.732, 4.597, 5.592], [8.635, 9.6, 5.68], [7.572, 8.435, 9.592], [4.592, 9.571, 23.042], [3.165, 6.167, 19.243], [5.934, 0.055, 14.773], [0.577, 8.125, 15.105], [9.658, 4.485, 19.423], [7.361, 0.824, 24.802], [2.063, 9.569, 22.836], [0.821, 2.571, 24.424], [7.361, 7.827, 24.813], [0.472, 9.348, 19.08], [7.361, 4.32, 24.808], [4.918, 4.325, 24.85], [4.338, 0.618, 19.303], [4.918, 7.819, 24.853], [4.596, 2.573, 23.037], [3.128, 9.466, 19.191], [5.94, 4.249, 20.669], [8.499, 4.408, 21.196], [3.249, 4.405, 21.127], [3.196, 7.824, 21.196], [6.066, 2.572, 24.431], [9.84, 9.57, 23.045], [4.368, 4.472, 19.294], [7.887, 1.535, 16.939], [7.247, 2.584, 20.775], [4.919, 0.824, 24.853], [7.312, 6.08, 22.853], [6.065, 9.571, 24.434], [0.676, 7.825, 21.052], [5.946, 5.783, 15.919], [7.398, 6.68, 17.202], [0.816, 6.072, 24.427], [2.024, 2.551, 20.772], [1.728, 9.588, 20.658], [8.367, 0.842, 21.214], [3.478, 7.821, 23.322], [6.06, 6.072, 24.434], [0.708, 4.142, 20.721], [6.408, 3.246, 15.359], [8.725, 7.823, 23.335], [5.613, 9.49, 19.254], [7.311, 9.573, 22.849], [6.989, 6.076, 20.753], [4.595, 6.073, 23.034], [10.173, 4.325, 24.855], [5.833, 3.233, 18.178], [2.114, 7.825, 24.8], [8.338, 9.458, 19.241], [9.841, 6.075, 23.041], [1.769, 6.096, 20.72], [7.078, 9.628, 20.705], [3.246, 0.724, 21.171], [3.481, 4.323, 23.319], [1.534, 3.115, 15.408], [0.474, 3.461, 18.079], [2.068, 2.574, 22.836], [8.419, 7.795, 21.192], [2.114, 4.318, 24.793], [4.462, 7.833, 19.601], [3.483, 0.822, 23.319], [8.729, 4.324, 23.334], [10.174, 0.823, 24.853], [9.844, 2.575, 23.041], [0.82, 9.569, 24.426], [6.44, 8.272, 16.713], [8.731, 0.823, 23.331], [2.114, 0.819, 24.79], [5.942, 1.115, 20.437], [9.706, 7.864, 19.509], [2.065, 6.078, 22.84], [10.172, 7.82, 24.857], [7.316, 2.577, 22.847], [3.806, 9.954, 11.817], [8.413, 2.812, 19.148], [2.372, 7.382, 13.82], [9.514, 8.571, 15.716], [3.446, 2.537, 19.324], [1.633, 4.178, 16.832], [4.389, 10.492, 15.533], [9.695, 0.726, 18.593], [5.695, 6.208, 18.951], [7.188, 3.097, 17.034], [8.305, 4.479, 17.116], [0.351, 6.125, 19.205], [0.821, 1.036, 20.382], [4.411, 0.65, 17.214], [9.828, 10.108, 16.54], [3.328, 1.017, 14.561], [8.274, 6.095, 19.191], [5.887, 7.774, 21.039], [8.306, 6.939, 15.379], [3.312, 4.256, 17.386], [6.508, 8.06, 14.466], [8.52, 9.216, 14.371], [1.237, 5.733, 16.277], [4.311, 4.46, 14.26], [2.815, 3.05, 13.541], [3.928, 8.791, 15.272]]}, "structure_after_r2SCAN": {"cell_angstrom": [10.5, 10.5, 30.0], "elements": "O O O O Si O O Si Si Si O O Si O O O O Si Si O O O O O Si Si O Si O O O O O Si Si Si O Si Si Si Si O O O O O O Si O O O O O O O O O O Si Si Si O O Si O O Si O O O Si O O O O O Hf O O Hf O O O O Hf O O O O O O O Hf O Hf O Hf O O Hf O O Hf Hf Hf Hf O Hf Hf O O Hf O O Hf O O O O O O Hf Hf O Hf O O O O O Hf Hf Hf O O Hf O Hf O O Hf O O O O O La Mo O Mo Mo La O Mo O O O O O O O O O O La O O O La O", "tags": "10110100000110001001000101100101011111111000110110010101111011101001000121111222212212211111221112221112111221121212212121112112121222221221122211111111111111111111111111", "positions_angstrom": [[2.638, 6.904, 9.963], [8.428, 9.501, 7.289], [1.235, 2.469, 9.483], [1.135, 5.666, 13.11], [6.46, 1.243, 5.812], [7.23, 6.57, 11.486], [7.334, 5.438, 5.53], [0.918, 10.482, 6.327], [5.293, 10.36, 8.057], [8.407, 6.592, 5.988], [3.147, 2.494, 5.896], [9.142, 4.921, 12.259], [6.597, 7.877, 10.76], [2.041, 4.934, 5.866], [6.105, 4.55, 7.779], [6.341, 0.931, 7.405], [5.222, 10.399, 9.649], [0.314, 2.493, 8.139], [7.405, 8.448, 7.984], [1.522, 9.07, 12.481], [0.814, 1.424, 7.049], [8.409, 8.034, 5.157], [5.873, 8.886, 7.596], [4.544, 5.074, 10.08], [0.693, 5.272, 6.734], [5.27, 10.368, 11.26], [5.593, 1.4, 11.773], [3.574, 0.929, 5.941], [9.287, 2.164, 8.532], [5.358, 2.752, 9.534], [3.861, 0.274, 7.416], [1.816, 10.015, 9.964], [2.281, 0.068, 5.429], [0.56, 9.428, 9.119], [5.894, 4.865, 14.892], [0.231, 5.032, 11.983], [6.851, 5.174, 13.593], [1.129, 6.615, 9.508], [9.035, 1.185, 9.8], [7.542, 5.096, 12.158], [2.224, 10.112, 11.55], [7.872, 6.982, 7.48], [10.147, 10.115, 5.378], [5.003, 0.852, 5.143], [6.322, 9.183, 11.768], [0.227, 7.943, 9.607], [0.218, 3.897, 7.398], [6.393, 2.391, 10.731], [1.932, 1.249, 11.818], [9.927, 5.966, 5.962], [1.153, 6.205, 7.961], [5.167, 7.537, 10.116], [7.592, 0.254, 5.152], [9.321, 8.017, 17.538], [3.555, 4.084, 7.906], [7.495, 1.339, 10.169], [3.927, 6.57, 12.269], [6.973, 3.77, 11.358], [0.854, 2.18, 11.038], [6.264, 4.364, 6.148], [4.031, 6.512, 10.691], [9.717, 10.277, 9.445], [0.41, 5.522, 10.448], [4.898, 4.13, 8.82], [9.836, 1.681, 11.124], [6.743, 2.852, 5.698], [3.355, 4.049, 6.281], [0.927, 3.518, 11.932], [0.94, 9.397, 7.531], [4.732, 4.597, 5.592], [8.635, 9.6, 5.68], [7.56, 8.429, 9.591], [4.742, 9.92, 23.131], [3.334, 6.488, 19.342], [5.961, 0.323, 14.904], [0.553, 8.364, 15.023], [9.828, 4.847, 19.482], [7.511, 1.174, 24.891], [2.213, 9.918, 22.925], [0.971, 2.92, 24.513], [7.511, 8.176, 24.903], [0.638, 9.676, 19.17], [7.51, 4.669, 24.897], [5.068, 4.674, 24.94], [4.487, 0.964, 19.379], [5.067, 8.168, 24.942], [4.746, 2.922, 23.126], [3.287, 9.805, 19.29], [6.103, 4.59, 20.785], [8.67, 4.75, 21.272], [3.406, 4.737, 21.228], [3.358, 8.165, 21.274], [6.216, 2.921, 24.52], [9.989, 9.92, 23.134], [4.534, 4.785, 19.42], [8.077, 1.799, 17.042], [7.413, 2.924, 20.857], [5.069, 1.173, 24.942], [7.462, 6.429, 22.942], [6.214, 9.92, 24.523], [0.83, 8.17, 21.147], [6.059, 6.07, 15.922], [7.505, 6.949, 17.298], [0.966, 6.421, 24.516], [2.182, 2.889, 20.87], [1.891, 9.924, 20.75], [8.527, 1.198, 21.298], [3.628, 8.17, 23.411], [6.21, 6.421, 24.523], [0.875, 4.476, 20.759], [6.495, 3.485, 15.585], [8.875, 8.172, 23.424], [5.765, 9.852, 19.351], [7.46, 9.922, 22.938], [7.158, 6.414, 20.844], [4.745, 6.422, 23.123], [10.323, 4.674, 24.944], [5.988, 3.435, 18.374], [2.264, 8.174, 24.889], [8.496, 9.824, 19.331], [9.991, 6.424, 23.13], [1.931, 6.449, 20.805], [7.232, 9.995, 20.79], [3.411, 1.069, 21.257], [3.631, 4.672, 23.408], [1.765, 3.376, 15.514], [0.641, 3.954, 18.054], [2.218, 2.923, 22.925], [8.577, 8.137, 21.279], [2.264, 4.667, 24.882], [4.635, 8.171, 19.669], [3.633, 1.171, 23.408], [8.879, 4.673, 23.423], [10.324, 1.172, 24.942], [9.993, 2.924, 23.13], [0.969, 9.918, 24.515], [6.461, 8.51, 16.874], [8.881, 1.172, 23.42], [2.264, 1.168, 24.879], [6.099, 1.462, 20.535], [9.854, 8.214, 19.594], [2.215, 6.427, 22.929], [10.322, 8.169, 24.947], [7.466, 2.926, 22.936], [3.827, 9.964, 11.807], [8.581, 3.159, 19.2], [2.377, 7.465, 13.908], [9.588, 8.899, 15.783], [3.577, 2.875, 19.411], [1.892, 4.543, 16.843], [4.379, 10.756, 15.58], [9.882, 1.052, 18.657], [5.866, 6.509, 19.032], [7.352, 3.346, 17.217], [8.378, 4.809, 17.199], [0.51, 6.492, 19.295], [0.988, 1.377, 20.458], [4.382, 0.899, 17.267], [10.088, 10.376, 16.622], [3.373, 1.272, 14.541], [8.438, 6.431, 19.275], [6.048, 8.11, 21.101], [8.365, 7.266, 15.46], [3.535, 4.577, 17.478], [6.534, 8.354, 14.624], [8.518, 9.606, 14.545], [1.628, 6.084, 16.132], [4.396, 4.594, 14.403], [2.871, 3.304, 13.526], [3.95, 9.046, 15.262]]}, "run_times": ["melt and quench of 2 cells with the learned potential PET-MAD, 64 runs (170 atoms): 2,538 to 6,444 s each on 4 vCPUs (AMD EPYC, Intel Xeon).", "r²SCAN relaxation, 128 runs (170 atoms): 143 to 1,009 s each on 16 vCPUs (AMD EPYC, Intel Xeon).", "HSE06 single point, 4 runs (170 atoms): 505 to 1,265 s each on 16 vCPUs (AMD EPYC, Intel Xeon)."]}